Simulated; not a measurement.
{"formula": "CaPbMnSe3", "space_group": "Cmcm", "property": "relaxed structure and formation energy", "method": {"name": "r²SCAN+rVV10", "program": "dft"}, "notes": ["A learned potential took the relaxation's first steps, and DFT finished it. No distortion of lower symmetry was looked for, except any that an order of spins or orbitals brings, so the crystal may be unstable against one.", "The values with spin–orbit coupling rest on a further run, with no atom moved and the spins started along c. All the others leave it out. In our tests on four compounds of Pb, formation energies lay 0.12 eV per atom below measured enthalpies on average without the coupling, and 0.03 below with it.", "The hull is built from a list of measured and predicted phases of these elements, in the same method. Most of those were relaxed by a learned potential and then loosely by DFT, which in a few left the potential's cell as it was.", "In our tests the cohesive energies of 22 transition metals missed by 0.4 eV per atom on average, and a compound carries its elements' errors in proportion.", "Without spin–orbit coupling, which lowers free atoms of Tl, Pb, Bi and Po, the cohesive energy is too high.", "A label such as Se1 counts that element's sites, in the structure's order.", "Our list of phases has no other structure of this formula, so none was compared.", "Its gap is called direct or indirect in the zone of the magnetic cell, which is twice as large as the crystal's primitive cell and folds its bands.", "Without spin–orbit coupling, the gap in r²SCAN+rVV10 of a compound of Pb, Bi or Po can be far wider than the real one, as it is in PbTe and Bi₂Te₃.", "With spin–orbit coupling a gap in r²SCAN+rVV10 is usually too narrow, so it needn't be nearer the real one than the gap without.", "r²SCAN+rVV10 can choose the wrong magnetic order, or give one to a crystal that really has none."], "caution": "Some of these results are doubtful; see the notes after them.", "values": {"formation_energy_eV_per_atom": -1.219, "energy_above_hull_meV_per_atom": 93, "cohesive_energy_eV_per_atom": 4.03, "band_gap_eV": 1.84, "gap_is_direct": false, "least_direct_gap_eV": 1.96, "density_g_per_cm3": 5.75, "volume_Å3_per_atom": 25.95, "magnetic_order": "antiferromagnetic", "kind_of_order_is_decided_in_this_method": true, "net_moment_μB_per_formula_unit": 0.0, "formation_energy_with_spin_orbit_eV_per_atom": -1.178, "band_gap_with_spin_orbit_eV": 1.57, "dimensions_of_bonding": 3, "is_polar": false, "nearest_neighbours_Å": {"Mn–Se": 2.49, "Ca–Se": 2.95, "Pb–Se": 3.11}, "neighbours": {"Ca": "6 Se (4 at 2.95 and 2 at 2.98 Å) [CaSe₆ octahedron]", "Pb": "6 Se (4 at 3.11 and 2 at 3.23 Å) and 2 Mn at 3.54 Å [PbSe₆ trigonal prism]", "Mn": "4 Se (2 at 2.49 and 2 at 2.52 Å), 4 Ca at 3.47 Å and 2 Pb at 3.54 Å [MnSe₄ tetrahedron, angles 102 to 111°]", "Se1": "2 Mn at 2.52 Å (110° apart), 2 Ca at 2.98 Å and 2 Pb at 3.23 Å", "Se2": "1 Mn at 2.49 Å, 2 Ca at 2.95 Å and 2 Pb at 3.11 Å"}, "lowest_mixture_of_other_formulas": [{"formula": "CaSe", "space_group": "Fm-3m", "share_of_atoms": 0.333, "formation_energy_eV_per_atom": -2.337, "structure_is_from": "the Materials Project"}, {"formula": "MnSe", "space_group": "P6_3/mmc", "share_of_atoms": 0.333, "formation_energy_eV_per_atom": -0.93, "structure_is_from": "the Materials Project"}, {"formula": "PbSe", "space_group": "Fm-3m", "share_of_atoms": 0.333, "formation_energy_eV_per_atom": -0.669, "structure_is_from": "the Materials Project"}], "energy_above_that_mixture_meV_per_atom": 93}, "structure": {"cell": {"a": 4.13, "b": 13.602, "c": 11.087}, "sites": [["Ca", "4a", 0, 0, 0], ["Pb", "4c", 0, 0.2369, 0.25], ["Mn", "4c", 0, 0.5259, 0.25], ["Se", "4c", 0, 0.9194, 0.25], ["Se", "8f", 0, 0.3584, 0.5756]], "relaxed_in": "r²SCAN+rVV10", "before_relaxation": {"source": "a calculated one from the Open Quantum Materials Database", "space_group": "Cmcm", "cell": {"a": 4.164, "b": 13.803, "c": 11.214}, "sites": [["Ca", "4a", 0, 0, 0], ["Pb", "4c", 0, 0.2361, 0.25], ["Mn", "4c", 0, 0.5266, 0.25], ["Se", "4c", 0, 0.9195, 0.25], ["Se", "8f", 0, 0.36, 0.5774]]}}, "notes_on_the_results": {"notes": ["Through its 6 Se, Ca shares edges with 2 Ca, 2 Pb and 4 Mn, and corners with 2 Ca (Ca–Se–Ca 137°) and 8 Pb. Through its 6 Se, Pb shares faces with 2 Pb, edges with 2 Ca and 3 Mn, and corners with 8 Ca and 2 Mn. Through its 4 Se, Mn shares edges with 4 Ca and 3 Pb, and corners with 2 Pb and 2 Mn (Mn–Se–Mn 110°).", "The formation energy is relative to fcc Ca, fcc Pb, antiferromagnetic δ-Mn (lower in r²SCAN+rVV10 than its usual form) and trigonal Se.", "Its band edges weren't searched for again with spin–orbit coupling, so its gap with that may be too wide."], "on_the_method": {"known_error": "On compounds with a large volume per atom in our tests, it missed measured formation enthalpies by 0.06 eV per atom and volumes by 1.7% on average. Its competing phases and elements may have used any of our builds. Put on one zero, their energies agreed within 0.13 meV per atom in nine of ten, but about one magnetic run in fifty ended in another state."}}, "run_times": {"relaxation_and_ground_state": ["The learned potential PET-OMat, first guess at the structure, which DFT may not use (12 atoms): 7 s on 4 vCPUs (AMD EPYC).", "r²SCAN+rVV10 single point, 8 runs (spin-polarised): from 7 s (12 atoms, 30 k-points, light settings) to 12 s (24 atoms, 12 k-points, light settings) on 4 vCPUs (AMD EPYC), summing to 77 s.", "r²SCAN+rVV10 single point, 5 runs (24 atoms, spin-polarised, light settings): from 6 s (12 k-points) to 10 s (15 k-points) on 16 vCPUs, summing to 44 s.", "r²SCAN+rVV10 relaxation, 4 runs (spin-polarised): from 9 s (12 atoms, 144 k-points, 2 steps) to 42 s (24 atoms, 20 k-points, 7 steps) on 16 vCPUs, summing to 91 s.", "r²SCAN+rVV10 single point with band energies, 4 runs (24 atoms, spin-polarised): from 11 s (12 k-points, bands at 14 k-points) to 1.8 min (72 k-points, bands at 30 k-points) on 16 vCPUs, summing to 3.3 min.", "r²SCAN+rVV10+SOC single point with band energies (24 atoms, 12 k-points, bands at 14 k-points): 60 s on 16 vCPUs (Intel Xeon).", "Together these used 1.8 vCPU-hours."]}}